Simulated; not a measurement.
{"formula": "Sr3InN3", "space_group": "P6_3/m", "property": "electric field gradients and quadrupole couplings", "method": {"name": "r²SCAN", "program": "dft", "known_error": "In our tests on 74 crystals, 83 quadrupole couplings of various elements lay typically 10% from the measured ones, and within 25% four times in five, though small ones can be far off."}, "notes": ["The gradients are for atoms at rest. Vzz is the tensor's principal value of largest size. A coupling is the size of eQVzz/h, for the isotope's tabulated quadrupole moment Q (Stone, IAEA, INDC(NDS)-0833, 2021).", "Spin–orbit coupling is left out, which can move the gradients at and beside In. In our tests it moved some heavy elements' by next to nothing, and Bi's in Bi₂Se₃ by over half."], "values": {"sites": {"Sr": {"Vzz_1e21_V_per_m2": 9.83, "asymmetry": 0.05, "isotope": "87Sr", "quadrupole_coupling_size_MHz": 72.5, "highest_NQR_line_MHz": 12.1}, "In": {"Vzz_1e21_V_per_m2": 30.7, "asymmetry": 0.0, "Vzz_axis": "along c", "isotope": "115In", "quadrupole_coupling_size_MHz": 572, "highest_NQR_line_MHz": 95.4}, "N": {"Vzz_1e21_V_per_m2": 4.75, "asymmetry": 0.29, "isotope": "14N", "quadrupole_coupling_size_MHz": 2.35, "highest_NQR_line_MHz": 1.93}}}, "structure": {"cell": {"a": 7.791, "c": 5.442}, "sites": [["Sr", "6h", 0.3489, 0.0692, 0.25], ["In", "2c", "1/3", "2/3", 0.25], ["N", "6h", 0.0769, 0.6949, 0.25]], "relaxed_in": "r²SCAN", "starting_structure": "a calculated one from the Alexandria database"}, "ground_state": {"method": "r²SCAN", "program": "dft", "energy_above_hull_meV_per_atom": 71, "magnetic_order": "none"}, "notes_on_the_results": {"notes": ["By Löwdin's projections, In's p orbital along the axis of Vzz holds 0.51 electrons, and the two across it 0.54 each on average. These counts move charge from anions to cations, so they compare only between sites with like neighbours, and to about 0.03 electron. In our tests an imbalance of under 0.2 electron followed the gradient poorly.", "The remaining notes are on the crystal's structure and ground state.", "At its size, the gap in r²SCAN is typically 20 to 40% too narrow, by our tests, and can be under half the real one."]}, "run_times": {"this_property": ["r²SCAN single point with electric field gradients (14 atoms, 175 k-points): 12 s on 4 vCPUs (AMD EPYC).", "r²SCAN single point (14 atoms, 175 k-points): 12 s on 4 vCPUs (AMD EPYC).", "Together these used 96 vCPU-seconds."]}}